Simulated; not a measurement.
{"property": "XPS core-level shifts at a defect", "host": "silicon", "formula": "Si", "space_group": "Fd-3m", "defect": "an interstitial Be", "symbol": "Be_i(+2)", "charge": 2, "series": ["Core-level shifts of the host's atoms around an interstitial guest in silicon"], "method": "Every value is calculated by DFT, and not measured, in the plane-wave PAW program VASP 6.6.1. The cell has 216 sites, on a lattice from r²SCAN in our DFT code, with one mean-value k-point, a cutoff of 320 eV and the PAW files Be_GW and Si_GW. The start is the lowest state of this charge in an earlier search of many sites, shapes and spins, in r²SCAN and HSE06. Its relaxation is in the meta-GGA r²SCAN, as a closed shell. That state's bonds, charges and core levels are used to choose at most three atoms, within 5.5 Å of the defect. On that structure, r²SCAN, the screened hybrid HSE06 and the GGA PBEsol give each one's binding energy as the difference of two total energies (ΔSCF), without and with a whole core hole. Its electron leaves the cell, the valence electrons relax, and the atoms and the other core electrons are held. The hole has no spin, and there is no spin–orbit coupling. Such an energy holds a constant of the PAW file, so only its shift is given, from a reference in the same supercell. Our own code aligns each cell with the perfect one by its far atoms' core levels, and takes out the potential of a charged defect's images, as Kumagai and Oba's point charges (Phys. Rev. B 89, 195205) in the crystal's calculated static permittivity. The warm-ups start from neutral atoms' density, which in a charged cell draws a harmless warning from VASP's mixer (BRMIX).", "definitions": "A positive shift is to a higher binding energy. It's that between two peaks of one sample, with one Fermi level, in the limit of few defects. A defect that moves the Fermi level also moves all the peaks together, which isn't counted. A charged defect's own potential is counted, with no screening by free carriers or by a nearby defect of the other sign. The initial-state part is from the Kohn–Sham core level in the ground state, and the screening part is the rest, which is negative where the electrons screen the hole better than at the reference. The final state is the one that an SCF with a closed shell reached, and there are no satellites, widths or intensities. Few atoms lie beside a dilute defect, so a shift doesn't show that its peak could be seen. A small v is a vacancy.", "lab_check": "This method missed its lab check, whose mark was a mean miss of 25%. On 36 shifts of a host's atom with one or two known bonds changed, r²SCAN's mean miss was 0.63 eV, or 56% of the measured shifts' mean size (59% in HSE06 and 52% in PBEsol). Of the 34 that were measured at 0.3 eV or more, it gave 33 the right sign and 1 almost no shift, but it gave the smaller shift of Si–H in silicon the wrong sign. All are lines of O, C, Si, Ge or As, so no metal's line was checked, and none was measured at a lone defect in a bulk crystal. They are of the same bond at a surface, at an interface or in a film, where its strain, screening and charge differ. Our shift was too large in 13 of the 14 where our defect was charged (mostly O–H), and too small in 15 of the 22 where it was neutral. On 6 shifts between two forms of a guest, mostly in heavily doped or implanted samples, r²SCAN's mean miss was 2.55 eV (89%), with every sign right. Most of that miss is from two shifts in SiO₂ between forms of opposite charge, which it made about 2.5 times too large.", "known_error": "In our tests in r²SCAN, a cell about twice as large moved 35 shifts at 16 charged defects by a mean 0.02 eV (1.5% of their mean size) and at most 0.08, and 12 shifts at 6 neutral ones by a mean 0.04 eV (6%) and at most 0.15, at a deep defect in silicon. A cutoff of 600 eV with harder PAW files for the light elements moved 20 shifts by a mean 0.01 eV (0.7%). Like atoms' core levels in the perfect cells differ by up to 0.04 eV, and mostly by under 0.01, so a shift of under 0.1 eV means little. Searching 47 defects again, with three times the random moves, found a state that was over 0.1 eV lower at 5 of their 154 stable charges (3%), all in oxides.", "notes": ["With one k-point, atoms that should be alike beside a deep defect in silicon can differ in their places and shifts, and the most shifted of them is the one given. ", "For Be 1s, r²SCAN's initial-state shifts are rough, and so are its screening parts. The whole shifts aren't affected.", "In our tests on a few gas molecules, the frozen core of this PAW file for Si made Si 2p shifts about 10% larger than all-electron ΔSCF's in PySCF with bonds to F or Cl, and about 20% with bonds to O."], "lines": [{"line": "Be 1s", "atom": "Be1", "which": "the defect's own Be", "neighbours_in_r²SCAN": "10 Si at 2.40 to 2.74 Å", "against": "the line of Be_Si(-2) in the same crystal", "no_value": {"r²SCAN": "With the core hole, a level was partly filled."}}, {"line": "Si 2p", "atom": "Si3", "which": "of the Si at and around the defect, the one with the largest initial-state shift, which is on or near a site of its own, 2.4 Å from the nearest part of the defect", "neighbours_in_r²SCAN": "4 Si at 2.38 Å and 1 Be at 2.40 Å", "against": "the line of Si in the perfect crystal", "note": "With the hole the lowest empty level lies only 0.17 eV in PBEsol above the highest filled one, at this k-point. So some charge may have fallen towards that hole, or another final state may lie close by, and this shift is less sure.", "shift_eV": {"r²SCAN": 0.95, "HSE06": 0.96, "PBEsol": 0.87}, "agreement_between_methods": "The three methods agree on the sign. They span 0.09 eV, or 10% of their mean size.", "parts_in_r²SCAN_eV": {"initial_state": 0.98, "screening": -0.03}, "alignment_and_images_included_in_r²SCAN_eV": 0.44, "reference_sites_in_r²SCAN": [{"neighbours": "4 Si at 2.36 Å"}]}], "structure_in_r²SCAN": {"shape": "One Be lies between the sites, with 10 Si at 2.40 to 2.74 Å.", "largest_force_eV_per_Å": 0.02, "triplet_above_the_closed_shell_at_this_structure_and_k_point_eV": 0.57, "nearest_and_most_shifted_atoms": {"columns": "atom, x, y and z (Å from the defect's middle), and initial-state shift (eV; Be 1s and Si 2p) from its own site in the perfect crystal, or for one of the defect's own atoms from its reference", "rows": ["Be1 0.000 0.000 0.000 +5.71", "Si2 -1.384 -1.391 -1.386 +0.98", "Si3 -1.383 1.387 1.392 +0.98", "Si4 1.393 -1.389 1.390 +0.97", "Si5 1.397 1.389 -1.388 +0.97", "Si6 -2.733 -0.003 0.004 +0.91", "Si7 0.007 -0.002 -2.736 +0.91", "Si8 0.007 2.737 0.002 +0.91", "Si9 0.004 -2.742 0.003 +0.91", "Si10 0.004 -0.003 2.742 +0.91", "Si11 2.745 -0.001 0.001 +0.91", "Si12 -4.080 1.372 -1.372 +0.54", "Si13 -1.369 1.373 -4.083 +0.55", "Si14 -1.369 4.084 -1.372 +0.55", "Si15 -4.082 -1.379 1.380 +0.55", "Si16 1.381 -1.377 -4.083 +0.55"]}, "references": {"Be_Si(-2)": "One Be lies on a 4-fold site of Si, with 4 Si at 2.21 Å."}, "primitive_cell_Å": ["0.0000 2.7221 -2.7221", "-2.7221 -2.7221 0.0000", "0.0000 2.7221 2.7221"], "supercell_matrix": [[-3, -6, -3], [-3, 0, 3], [-3, 0, -3]], "nearest_image_Å": 16.3}, "run_times": ["r²SCAN relaxation in VASP, with core levels and a triplet's single point, 2 runs (216 to 217 atoms): 787 to 791 s each on 16 vCPUs (AMD EPYC).", "r²SCAN relaxation of the perfect cell in VASP, with core levels and Bader charges (216 atoms): 466 s on 16 vCPUs (AMD EPYC).", "r²SCAN single points without a core hole and with each, in VASP, from a semilocal warm-up, 3 runs (216 to 217 atoms): 488 to 630 s each on 16 vCPUs (AMD EPYC, Intel Xeon).", "r²SCAN single point in VASP, and its Bader charges in critic2 (216 atoms): 447 s on 16 vCPUs (Intel Xeon).", "HSE06 single point without a core hole, in VASP, from a semilocal warm-up, 2 runs (216 to 217 atoms): 1,134 to 1,251 s each on 16 vCPUs (AMD EPYC).", "HSE06 single point with a core hole, in VASP, from a semilocal warm-up, 2 runs (216 to 217 atoms): 870 to 1,164 s each on 16 vCPUs (AMD EPYC).", "PBEsol single points without a core hole and with each, in VASP, from a semilocal warm-up, 2 runs (216 to 217 atoms): 297 to 431 s each on 16 vCPUs (AMD EPYC).", "PBEsol single point without a core hole, in VASP, from a semilocal warm-up (216 atoms): 156 s on 16 vCPUs (AMD EPYC)."]}